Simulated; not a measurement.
{"reaction": "[Fe(H₂O)₆]²⁺ + C₄H₄O₆²⁻ ⇌ [Fe(C₄H₄O₆)(H₂O)₃] + 3 H₂O", "what": "Binding of C₄H₄O₆²⁻, to give Fe(II) with 1 × L-tartrate, at a net charge of 0", "ligand": {"name": "L-tartrate", "as_a_neutral_molecule": "C₄H₆O₆", "SMILES_without_its_movable_protons,_and_with_its_donors_numbered": "[O-:2]C(=[O:3])[C@H]([O-:1])[C@@H]([O-:6])C([O-:4])=[O:5]"}, "about": "An equilibrium in water at 25 °C and infinite dilution, of the sort that decides what wet etches, cleans and polishes dissolve and keep in solution. A complex here has one central atom, and is given in its lowest form found, with whatever number of bound waters that has. Ions and ligands are crossed to fill series, so many of these species would really precipitate, polymerise or react further, or form too slowly to be seen, and none of that is considered.", "series": ["Binding of C₄H₄O₆²⁻, to give M(II) with 1 × L-tartrate, at a net charge of 0", "Binding of L, with a charge of −2, to give Fe(II) with 1 × L, at a net charge of 0", "Binding of C₄H₄O₆²⁻, to give Fe(II) with n × L-tartrate, at a net charge of +2 − 2n"], "method": {"solvent": "There are two models of the water, both inside a continuum. The fuller one gives each solute 12 explicit outer waters, beyond any that are bound to its centre. The other has no outer waters. The continuum has no hydrogen bonds, and hydrates small or highly charged ions too weakly, so without outer waters a reaction that neutralises charge is often too favourable by many powers of ten.", "structures": "The learned potential OrbMol-v2, with a cheap continuum and corrections from DFT, searched the number of bound waters, the donors, the protons' places, the shape and the conformation. The lowest forms were then relaxed in B3LYP-D4 by PySCF, in C-PCM water with SMD's radii, with def2-SVP on H to F, def2-TZVP on heavier atoms (less the main groups' f functions), and diffuse functions on N, chalcogens and halogens. They were ranked by their free energy in ωB97M-V, the main method, less 8 kJ/mol for each bound water, which is our estimate of its gain from outer waters. The lowest was given outer waters, as were any close second and any likely form with one or two more bound waters, which may last only among outer ones. The lowest of those was then taken, by that method and the potential's vibrations, or by DFT's own where those were in doubt. It's used in every method. The model with no outer waters uses the form from which that cluster was begun, which needn't be its own lowest. Except under its clusters, a species is described below as it is with no outer waters.", "outer_waters": "The learned potential searched about 250 arrangements of the outer waters on that form, and B3LYP-D4 relaxed the whole of the likeliest cluster in which the solute keeps its protons and ligands. Its vibrations are from one-sided differences of DFT's forces, less the potential's estimate of their anharmonic error. A solute X has the chemical potential of X(H₂O)₁₂, less that of (H₂O)₁₂ at a twelfth of the liquid's concentration. One minimum so stands for the liquid's many arrangements. Bound waters may come off as it relaxes, which leaves more than 12 outer ones, and those further ones are subtracted at water's own chemical potential. The solute's conformation isn't searched again among the waters, so it may keep an inner hydrogen bond that they would really open. A free ligand, or an ion with only water's ligands, usually has the mean of two or three independent searches. Any CCSD(T) value with outer waters is ωB97M-V's, plus what CCSD(T) changes in the reaction without them, in which each proton is for this counted as H₃O⁺ less H₂O. There is none if a species has another form among the waters.", "free_energies": "All methods share the terms for nuclear motion: a rigid rotor with B3LYP-D4's unscaled harmonic vibrations, from differences of its forces, with Grimme's free-rotor entropy for modes under about 100 cm⁻¹. Small imaginary wavenumbers, which waters' nearly free turns often give, count as real. The terms include the spin's multiplicity and the symmetry number, which for a complex and its clusters is that of its donors on the nearest ideal polyhedron, halved if it's chiral and its ligand isn't. A linear complex has the whole molecule's, if that is larger. Other forms, conformers and orbital degeneracy aren't counted. Solutes are at 1 mol/L, and water is the pure liquid.", "energies": "Final energies are single points by PySCF, in the def2-TZVPD basis with density fitting, in SMD's continuum of water at 25 °C, with SMD18's radii for Br and I and at least 2 Å for each metal. Elements past Kr have def2's scalar-relativistic core potentials, and there is no other relativity, no spin–orbit coupling and no counterpoise correction. The second continuum is C-PCM, with 1.2 times the van der Waals radii (1.32 Å for H, and at least 2.4 Å for metals) and no surface tensions. The values in a vacuum are on the same structures. There most ions with two or more negative charges don't bind their last electrons, which only the basis holds in. Open shells are unrestricted. Several fillings of the centre's open shell were tried where its levels lie close.", "water": "With outer waters, a water molecule's chemical potential is the step from (H₂O)₁₂ to (H₂O)₁₃, by the means of about 16 searches of each. Without them, it's that of one molecule in the continuum, at 55.34 mol/L.", "properties": "Charges, spins and Wiberg's bond orders are of ωB97M-V's orbitals in SMD, in intrinsic atomic orbitals that are built on the free atoms' Hartree–Fock orbitals. The frontier levels are that calculation's too, where the lowest empty one is often a diffuse state, and the dipole is about the centre of mass.", "tests": "Of 464 species that were searched again with twice the starts, 13 came out over 14 kJ/mol lower with outer waters, which is 2.5 powers of ten in a constant, and 13 as much higher. The largest fall was 25 kJ/mol. Of 925 searches of outer waters on ions that had several, 1 ended over 25 kJ/mol above their middle one, or the lower of two. Such a stray is left out, but wouldn't be noticed in a complex with a ligand, which nearly always has only one. In 189 reactions with no outer waters, ωB97M-V/def2-QZVPPD was 2.9 kJ/mol from the main method on average (4.2% of their free energies' mean size). In 189 reactions with no outer waters, ωB97M-V by Psi4 was 0.9 kJ/mol from the main method on average (1.3% of their free energies' mean size).", "runs": "The runs below include those on rival forms, whose warnings needn't apply to the forms that are used."}, "results": [{"model": "with 12 outer waters", "equation": "[Fe(H₂O)₆]²⁺ + C₄H₄O₆²⁻ ⇌ [Fe(C₄H₄O₆)(H₂O)₃] + 3 H₂O", "known_error": "Against 553 binding constants that were measured, or follow from measured constants, ωB97M-V's values with 12 outer waters were 2.5 powers of ten off on average (50% of their mean size), with a mean error of +1.8. The other methods' average misses were: PBE0-D3(BJ) 3.3, r²SCAN-D4 2.9, CCSD(T) 2.5 (on 131). Between like-charged cases that differ only in the ion or the ligand, the 2741 changes were off by 67% of their measured mean size, and 92% of the 1754 of a power of ten or more had the right sign. Within one oxidation state, the 2708 changes were off by 67% of their measured mean size, and 92% of the 1736 of a power of ten or more had the right sign. The check of ωB97M-V, whose marks were 2 powers of ten, 50% and 85%, was missed. For the 80 with a ligand that we class, like this one, as binding by three or more donors, the mean error was +6.2, with a standard deviation of 4.0. For the 77 with this case's charges, the mean error was +2.1, with a standard deviation of 2.1. For the 8 with this ion, the mean error was +4.6, with a standard deviation of 3.8. For the 13 with this ligand, the mean error was +1.7, with a standard deviation of 2.1.", "scatter": "Independent searches of one solute's outer waters scatter by about 6 kJ/mol, which here is a standard deviation of about 1.3 in the value.", "log₁₀ K of binding": {"ωB97M-V": 6.0, "PBE0-D3(BJ)": 8.9, "r²SCAN-D4": 7.7}, "agreement": "The 3 methods agree in sign, and span 2.9, or 48% of ωB97M-V's value. They share the structures and the model of the water, whose errors aren't in that spread."}, {"model": "with no outer waters", "equation": "[Fe(H₂O)₆]²⁺ + C₄H₄O₆²⁻ ⇌ [Fe(C₄H₄O₆)(H₂O)₃] + 3 H₂O", "known_error": "Against 553 binding constants that were measured, or follow from measured constants, ωB97M-V's values with no outer waters were 9.3 powers of ten off on average (185% of their mean size), with a mean error of +9.3. The other methods' average misses were: PBE0-D3(BJ) 10.0, r²SCAN-D4 10.1, LC-ωPBE-D3(BJ) 10.4, CCSD(T) 9.1 (on 188). Between like-charged cases that differ only in the ion or the ligand, the 2741 changes were off by 121% of their measured mean size, and 93% of the 1754 of a power of ten or more had the right sign. Within one oxidation state, the 2708 changes were off by 120% of their measured mean size, and 93% of the 1736 of a power of ten or more had the right sign. The check of ωB97M-V, whose marks were 2 powers of ten, 50% and 85%, was missed. For the 80 with a ligand that we class, like this one, as binding by three or more donors, the mean error was +16.8, with a standard deviation of 9.9. For the 77 with this case's charges, the mean error was +10.2, with a standard deviation of 3.4. For the 8 with this ion, the mean error was +8.9, with a standard deviation of 8.7. For the 13 with this ligand, the mean error was +6.7, with a standard deviation of 3.4.", "log₁₀ K of binding": {"ωB97M-V": 10.2, "PBE0-D3(BJ)": 10.2, "r²SCAN-D4": 10.2, "LC-ωPBE-D3(BJ)": 11.0}, "agreement": "The 4 methods agree in sign, and span 0.8, or 8% of ωB97M-V's value. They share the structures and the model of the water, whose errors aren't in that spread.", "in_another_continuum": {"ωB97M-V in C-PCM": 15.1}}], "free_energy's_parts_kJ_per_mol": {"ωB97M-V energy in a vacuum": -1384.0, "ωB97M-V SMD solvation": 1360.7, "B3LYP-D4 nuclear motion, with spin and symmetry": -34.8, "total with no outer waters": -58.1, "ωB97M-V change to the model with outer waters": 24.0, "total with 12 outer waters": -34.1}, "species": [{"species": "[Fe(H₂O)₆]²⁺", "spin": "quintet", "spins_tried": ["quintet"], "ωB97M-V_⟨S²⟩": 6.005, "coordination_number": 6, "shape": "octahedral", "bonds_to_the_centre": [{"donor": "H₂O", "B3LYP-D4_lengths_Å": [2.141, 2.148, 2.154, 2.154, 2.155, 2.157], "ωB97M-V_bond_orders": [0.17, 0.17, 0.16, 0.16, 0.16, 0.16]}], "ωB97M-V_charges_e": {"Fe": 1.45, "H₂O, on average": 0.09}, "ωB97M-V_spin_on_the_centre": 3.8, "most_positive_proton": {"on": "O", "ωB97M-V_charge_e": 0.437, "B3LYP-D4_bond_length_Å": 0.971}, "ωB97M-V_levels_eV": {"highest filled": -8.986, "lowest empty": 0.289}, "ωB97M-V_dipole_D": 6.34, "ωB97M-V_SMD_solvation_energy_kJ_per_mol": -913.9, "B3LYP-D4_zero_point_energy_kJ_per_mol": 380.4, "symmetry_number": 24, "searched": {"relaxations by the learned potential": 264, "constitutions ranked by DFT": 10, "forms that DFT began to relax": 6}, "other_forms": [{"form": "[Fe(H₂O)₅]²⁺", "spin": "quintet", "shape": "trigonal bipyramidal", "donors": {"H₂O": 5}, "free_energy_above_it_with_no_outer_waters_kJ_per_mol": {"ωB97M-V": 20.1, "PBE0-D3(BJ)": 16.0, "r²SCAN-D4": 21.0, "LC-ωPBE-D3(BJ)": 14.2}}], "its_clusters_with_outer_waters": [{"hydrogen_bonds_given_to_the_outer_waters": 12, "hydrogen_bonds_taken_from_them": 2, "ωB97M-V_charge_on_them_e": 0.67, "B3LYP-D4_bonds_to_the_centre_Å": {"H₂O": [2.131, 2.146, 2.166, 2.175, 2.197, 2.209]}, "ωB97M-V_chemical_potential_less_that_with_no_outer_waters_kJ_per_mol": -25.3}, {"hydrogen_bonds_given_to_the_outer_waters": 11, "hydrogen_bonds_taken_from_them": 3, "ωB97M-V_charge_on_them_e": 0.6, "B3LYP-D4_bonds_to_the_centre_Å": {"H₂O": [2.154, 2.155, 2.157, 2.172, 2.178, 2.193]}, "ωB97M-V_chemical_potential_less_that_with_no_outer_waters_kJ_per_mol": -16.6}, {"hydrogen_bonds_given_to_the_outer_waters": 12, "hydrogen_bonds_taken_from_them": 3, "ωB97M-V_charge_on_them_e": 0.61, "B3LYP-D4_bonds_to_the_centre_Å": {"H₂O": [2.089, 2.152, 2.157, 2.18, 2.237, 2.241]}, "ωB97M-V_chemical_potential_less_that_with_no_outer_waters_kJ_per_mol": -15.1}]}, {"species": "C₄H₄O₆²⁻", "spin": "singlet", "the_ligands'_movable_protons_are_on": {"alcohol O": 2}, "most_positive_proton": {"on": "O", "ωB97M-V_charge_e": 0.388, "B3LYP-D4_bond_length_Å": 0.979}, "ωB97M-V_most_negative_donor's_charge_e": -0.76, "ωB97M-V_levels_eV": {"highest filled": -9.441, "lowest empty": 1.04}, "ωB97M-V_dipole_D": 1.06, "ωB97M-V_SMD_solvation_energy_kJ_per_mol": -818.2, "B3LYP-D4_zero_point_energy_kJ_per_mol": 233.3, "symmetry_number": 2, "searched": {"relaxations by the learned potential": 220, "constitutions ranked by DFT": 2, "forms that DFT began to relax": 2}, "its_clusters_with_outer_waters": [{"hydrogen_bonds_given_to_the_outer_waters": 0, "hydrogen_bonds_taken_from_them": 10, "ωB97M-V_charge_on_them_e": -0.6, "ωB97M-V_chemical_potential_less_that_with_no_outer_waters_kJ_per_mol": -13.2}, {"hydrogen_bonds_given_to_the_outer_waters": 0, "hydrogen_bonds_taken_from_them": 9, "ωB97M-V_charge_on_them_e": -0.59, "ωB97M-V_chemical_potential_less_that_with_no_outer_waters_kJ_per_mol": -13.2}, {"hydrogen_bonds_given_to_the_outer_waters": 0, "hydrogen_bonds_taken_from_them": 9, "ωB97M-V_charge_on_them_e": -0.6, "ωB97M-V_chemical_potential_less_that_with_no_outer_waters_kJ_per_mol": -10.6}]}, {"species": "[Fe(C₄H₄O₆)(H₂O)₃]", "spin": "quintet", "spins_tried": ["quintet"], "ωB97M-V_⟨S²⟩": 6.006, "coordination_number": 6, "shape": "octahedral", "opposite_each_other": ["H₂O and alcohol OH of C₄H₄O₆", "H₂O and carboxyl O of C₄H₄O₆", "H₂O and carboxyl O of C₄H₄O₆"], "bonds_to_the_centre": [{"donor": "carboxyl O of C₄H₄O₆", "B3LYP-D4_lengths_Å": [2.065, 2.122], "ωB97M-V_bond_orders": [0.21, 0.18]}, {"donor": "alcohol OH of C₄H₄O₆", "B3LYP-D4_lengths_Å": [2.191], "ωB97M-V_bond_orders": [0.13]}, {"donor": "H₂O", "B3LYP-D4_lengths_Å": [2.166, 2.168, 2.169], "ωB97M-V_bond_orders": [0.15, 0.15, 0.15]}], "ωB97M-V_charges_e": {"Fe": 1.42, "C₄H₄O₆": -1.68, "H₂O, on average": 0.09}, "ωB97M-V_spin_on_the_centre": 3.78, "the_ligands'_movable_protons_are_on": {"alcohol O, bound to the centre": 1, "alcohol O": 1}, "most_positive_proton": {"on": "O", "ωB97M-V_charge_e": 0.434, "B3LYP-D4_bond_length_Å": 0.971}, "ωB97M-V_levels_eV": {"highest filled": -8.512, "lowest empty": 0.556}, "ωB97M-V_dipole_D": 23.54, "ωB97M-V_SMD_solvation_energy_kJ_per_mol": -279.0, "B3LYP-D4_zero_point_energy_kJ_per_mol": 431.4, "symmetry_number": 1, "searched": {"relaxations by the learned potential": 792, "constitutions ranked by DFT": 88, "forms that DFT began to relax": 11}, "other_forms": [{"form": "[Fe(C₄H₄O₆)(H₂O)₅]", "spin": "quintet", "shape": "octahedral", "donors": {"carboxyl O of C₄H₄O₆": 1, "H₂O": 5}, "the_ligands'_movable_protons_are_on": {"alcohol O": 2}, "free_energy_above_it_with_no_outer_waters_kJ_per_mol": {"ωB97M-V": 8.1, "PBE0-D3(BJ)": 5.6, "r²SCAN-D4": 0.8, "LC-ωPBE-D3(BJ)": 15.7}}, {"form": "[Fe(C₄H₄O₆)(H₂O)₄]", "spin": "quintet", "shape": "octahedral", "donors": {"carboxyl O of C₄H₄O₆": 2, "H₂O": 4}, "the_ligands'_movable_protons_are_on": {"alcohol O": 2}, "free_energy_above_it_with_no_outer_waters_kJ_per_mol": {"ωB97M-V": 9.3, "PBE0-D3(BJ)": 9.6, "r²SCAN-D4": 3.2, "LC-ωPBE-D3(BJ)": 16.3}}], "B3LYP-D4_harmonic_wavenumbers_cm⁻¹": "46 57 68 77 90 98 106 110 116 117 130 138 169 187 204 237 272 284 297 306 314 341 352 358 381 390 394 436 448 509 518 527 552 554 644 720 767 860 872 962 1042 1072 1130 1195 1210 1311 1324 1345 1358 1445 1446 1574 1579 1581 1625 1643 2998 3103 3627 3750 3752 3755 3756 3827 3830 3832", "B3LYP-D4_atoms_Å": "Fe 0.000 0.000 0.000; O 1.909 -0.531 0.759; C 1.902 -1.369 1.724; O 2.892 -1.696 2.399; C 0.533 -1.974 2.092; O -0.266 -1.977 0.906; C -0.181 -1.178 3.214; O 0.410 -1.469 4.458; C -0.240 0.349 2.988; O -0.567 0.773 1.829; O -0.001 1.072 3.969; H 0.679 -3.002 2.452; H -1.235 -1.521 3.203; O 0.525 1.959 -0.770; O -1.959 0.279 -0.881; O 0.592 -0.919 -1.873; H -1.150 -2.333 1.092; H 0.488 -0.611 4.918; H 1.443 2.239 -0.623; H 0.350 2.130 -1.709; H -2.717 -0.097 -0.405; H -2.216 1.190 -1.096; H 1.175 -1.691 -1.779; H -0.135 -1.209 -2.447", "forms_compared_with_outer_waters": {"about": "Each is from its own search, and as DFT left it. Their free energies are by ωB97M-V and the learned potential's vibrations, and are unsure by about 10 kJ/mol. ", "forms": [{"form": "[Fe(C₄H₄O₆)(H₂O)₃]", "spin": "quintet", "shape": "octahedral", "donors": {"carboxyl O of C₄H₄O₆": 2, "alcohol OH of C₄H₄O₆": 1, "H₂O": 3}, "the_ligands'_movable_protons_are_on": {"alcohol O, bound to the centre": 1, "alcohol O": 1}, "free_energy_kJ_per_mol": 0}, {"form": "[Fe(C₄H₄O₆)(H₂O)₅]", "spin": "quintet", "shape": "octahedral", "donors": {"carboxyl O of C₄H₄O₆": 1, "H₂O": 5}, "the_ligands'_movable_protons_are_on": {"alcohol O": 2}, "free_energy_kJ_per_mol": 8}]}, "its_clusters_with_outer_waters": [{"hydrogen_bonds_given_to_the_outer_waters": 7, "hydrogen_bonds_taken_from_them": 5, "ωB97M-V_charge_on_them_e": 0.18, "B3LYP-D4_bonds_to_the_centre_Å": {"carboxyl O of C₄H₄O₆": [2.133, 2.175], "alcohol OH of C₄H₄O₆": [2.186], "H₂O": [2.115, 2.13, 2.139]}, "ωB97M-V_chemical_potential_less_that_with_no_outer_waters_kJ_per_mol": -34.4}], "the_first_cluster's_B3LYP-D4_atoms_Å": "Fe 0.000 0.000 0.000; O 1.981 -0.457 0.772; C 2.035 -1.160 1.830; O 3.090 -1.517 2.398; C 0.684 -1.534 2.452; O -0.251 -1.667 1.392; C 0.212 -0.459 3.466; O 0.985 -0.538 4.641; C 0.208 0.983 2.920; O -0.284 1.177 1.756; O 0.647 1.874 3.666; H 0.787 -2.482 3.000; H -0.846 -0.697 3.688; O 0.603 1.714 -1.111; O -2.023 0.230 -0.571; O 0.261 -1.296 -1.682; H -1.163 -1.887 1.743; H 1.188 0.386 4.885; H 1.541 1.829 -1.409; H 0.027 2.009 -1.854; H -2.677 -0.505 -0.542; H -2.489 1.088 -0.694; H 1.186 -1.588 -1.914; H -0.124 -0.896 -2.510; O 3.195 2.078 -1.879; H 3.293 2.057 -2.843; H 3.658 1.267 -1.554; O -2.727 -2.198 2.176; H -2.838 -3.093 2.530; H -3.152 -2.215 1.284; O -3.491 -2.064 -0.429; H -2.809 -2.658 -0.845; H -4.336 -2.260 -0.860; O -2.904 2.783 -0.928; H -3.811 3.118 -0.863; H -2.396 3.173 -0.164; O -1.410 -3.473 -1.410; H -0.757 -2.735 -1.481; H -1.065 -4.045 -0.708; O 5.611 -1.047 1.364; H 4.719 -1.227 1.751; H 6.053 -1.909 1.343; O -1.386 3.587 1.143; H -0.922 2.745 1.387; H -0.680 4.194 0.874; O 3.200 -3.268 4.524; H 3.752 -3.992 4.193; H 3.127 -2.644 3.763; O 4.091 -0.270 -0.839; H 4.848 -0.514 -0.262; H 3.323 -0.301 -0.208; O 2.744 -2.136 -2.298; H 3.356 -1.499 -1.850; H 2.934 -2.052 -3.245; O -1.238 2.411 -3.032; H -1.127 3.182 -3.608; H -1.939 2.648 -2.376; O -0.814 -0.175 -3.874; H -1.048 0.751 -3.624; H -1.657 -0.597 -4.099"}], "run_times": ["a search by a learned potential (OrbMol-v2, with a cheap continuum), with single points by B3LYP-D4 in C-PCM water in PySCF, 2 runs (3 to 22 atoms): 18 to 228 s each on 8 vCPUs (AMD EPYC).", "relaxation of the likeliest forms by B3LYP-D4 in C-PCM water, in PySCF, 3 runs (14 to 22 atoms): 79 to 1,075 s each on 8 vCPUs (AMD EPYC).", "a search by a learned potential (OrbMol-v2, with a cheap continuum), with single points and forces by B3LYP-D4 in C-PCM water in PySCF (22 atoms): 222 s on 8 vCPUs (AMD EPYC).", "relaxation of the likeliest forms by B3LYP-D4 in C-PCM water, in PySCF (3 atoms): 17 s on 4 vCPUs (AMD EPYC).", "vibrations by B3LYP-D4 in C-PCM water, in PySCF (3 atoms): 5 s on 4 vCPUs (AMD EPYC).", "def2-TZVPD single points in PySCF, in four functionals in SMD water, and in ωB97M-V also in C-PCM and a vacuum, 7 runs (3 to 19 atoms): 11 to 610 s each on 4 vCPUs (AMD EPYC).", "vibrations by B3LYP-D4 in C-PCM water, in PySCF, 5 runs (14 to 24 atoms): 124 to 1,571 s each on 16 vCPUs (AMD EPYC, Intel Xeon).", "a search of outer waters by a learned potential (OrbMol-v2, with a cheap continuum), 8 runs (50 to 66 atoms): 600 to 1,347 s each on 32 vCPUs (AMD EPYC, Intel Xeon).", "relaxation with outer waters by B3LYP-D4 in C-PCM water, in PySCF, 6 runs (50 to 55 atoms): 909 to 2,263 s each on 16 vCPUs (AMD EPYC, Intel Xeon).", "vibrations with outer waters by B3LYP-D4 in C-PCM water, in PySCF, 20 runs (50 to 60 atoms): 1,319 to 3,652 s each on 32 vCPUs (AMD EPYC, Intel Xeon).", "def2-TZVPD single points in PySCF, in three functionals in SMD water, 6 runs (50 to 55 atoms): 1,059 to 1,349 s each on 16 vCPUs (AMD EPYC, Intel Xeon).", "a search by a learned potential (OrbMol-v2, with a cheap continuum), with single points by B3LYP-D4 in C-PCM water in PySCF, 2 runs (14 to 30 atoms): 129 to 1,247 s each on 16 vCPUs (AMD EPYC).", "relaxation of the likeliest forms by B3LYP-D4 in C-PCM water, in PySCF, 2 runs (24 to 30 atoms): 874 to 2,982 s each on 16 vCPUs (AMD EPYC, Intel Xeon).", "a search by a learned potential (OrbMol-v2, with a cheap continuum), with single points and forces by B3LYP-D4 in C-PCM water in PySCF, 2 runs (30 atoms): 1,285 to 1,291 s each on 16 vCPUs (Intel Xeon).", "def2-TZVPD single points in PySCF, in four functionals in SMD water, and in ωB97M-V also in C-PCM and a vacuum, 6 runs (24 to 30 atoms): 786 to 1,587 s each on 8 vCPUs (AMD EPYC, Intel Xeon).", "vibrations by B3LYP-D4 in C-PCM water, in PySCF, 2 runs (27 to 30 atoms): 1,048 to 1,465 s each on 32 vCPUs (AMD EPYC, Intel Xeon).", "relaxation with outer waters by B3LYP-D4 in C-PCM water, in PySCF, 2 runs (60 to 66 atoms): 1,938 to 2,474 s each on 32 vCPUs (AMD EPYC).", "def2-TZVPD single points in PySCF, in three functionals in SMD water, 2 runs (60 to 66 atoms): 1,423 to 2,077 s each on 32 vCPUs (AMD EPYC)."]}